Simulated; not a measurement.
{"formula": "Rh4Ir2Pd", "space_group": "R-3m", "property": "electric field gradients and quadrupole couplings", "method": {"name": "r²SCAN", "program": "our DFT code", "known_error": "These runs use's own PAW data, which differ from the ground state's."}, "notes": ["The gradients are for atoms at rest. Vzz is the tensor's principal value of largest size. A coupling is the size of eQVzz/h, for the isotope's tabulated quadrupole moment Q (Stone, IAEA, INDC(NDS)-0833, 2021). A site's number counts its element's sites in the structure's order.", "Spin–orbit coupling is left out, which can move the gradients at and beside Ir. In our tests it moved some heavy elements' by next to nothing, and Bi's in Bi₂Se₃ by over half."], "caution": "Some of these results are doubtful; see the notes after them.", "values": {"sites": {"Rh1": {"Vzz_1e21_V_per_m2": -0.3, "asymmetry": 0.0}, "Rh2": {"Vzz_1e21_V_per_m2": -0.26, "asymmetry": 0.0}, "Ir": {"Vzz_1e21_V_per_m2": 3.93, "asymmetry": 0.0, "Vzz_axis": "along c", "isotope": "191Ir", "quadrupole_coupling_size_MHz": 77.6, "highest_NQR_line_MHz": 38.8}, "Pd": {"Vzz_1e21_V_per_m2": 2.83, "asymmetry": 0.0, "isotope": "105Pd", "quadrupole_coupling_size_MHz": 45.2, "highest_NQR_line_MHz": 13.5}}}, "structure": {"cell": {"a": 2.705, "c": 46.439}, "sites": [["Rh", "6c", 0, 0, 0.1428], ["Rh", "6c", 0, 0, 0.2844], ["Ir", "6c", 0, 0, 0.429], ["Pd", "3a", 0, 0, 0]], "relaxed_in": "r²SCAN", "starting_structure": "a calculated one from the Alexandria database"}, "ground_state": {"method": "r²SCAN", "program": "our DFT code", "energy_above_hull_meV_per_atom": 28, "magnetic_order": "none"}, "notes_on_the_results": {"notes": ["By Löwdin's projections in our DFT code, Ir's d orbitals hold 7.81 electrons, and dxy + dx²−y² − (dxz + dyz)/2 − dz² is −0.01, with z along the axis of Vzz. These counts move charge from anions to cations, so they compare only between sites with like neighbours, and to about 0.03 electron. A positive imbalance makes Vzz more positive, but uneven p orbitals, which aren't counted, often outweigh it.", "The gradient at Pd is what is left of large parts that cancel. In our repeats of gradients over 0.3 × 10²¹ V/m² that passed our other checks, our DFT code's and VASP's sizes differed by over a quarter at 3 of 36 sites of Pd.", "The gradient at Ir is less sure than the known error says.", "At Rh1, Rh2 and Pd, a coarser mesh of k-points may change the gradient by up to a quarter, or by 0.04 × 10²¹ V/m² where it is small."]}, "run_times": {"this_property": ["Our DFT code, r²SCAN single point with electric field gradients (7 atoms, 4,624 k-points): 2.5 min on 4 vCPUs (Intel Xeon).", "Our DFT code, r²SCAN single point with electric field gradients on a coarser k-mesh as a check (7 atoms, 2,700 k-points): 45 s on 4 vCPUs (Intel Xeon).", "Our DFT code, r²SCAN single point (7 atoms, 1,323 k-points): 22 s on 4 vCPUs (AMD EPYC).", "Together these used 14 vCPU-minutes."]}}